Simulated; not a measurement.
{"material": "amorphous Co₅₅B₃₀P₉Sc₆", "nominal_atomic_percent": {"B": 30.0, "Co": 55.0, "P": 9.0, "Sc": 6.0}, "how_its_cells_were_made": "The learned potential PET-OMat-S 1.0 cooled 4 melts of about 100 atoms (starting temperature 2500 to 2600 K) at 68 to 71 K/ps, with its pressure corrected to DFT's, to 45% of their starting temperature, and then to 300 K in a few ps. VASP, in r²SCAN at one k-point, with collinear spin from a ferromagnetic start, then relaxed each glass's atoms and volume at 0 K. So fast a quench leaves more disorder than a real glass has, and the composition may really crystallise or unmix.", "cell": "Number 3 of 4. One cell's values scatter about the glass's.", "atoms_in_the_cell": {"B": 30, "Co": 55, "P": 9, "Sc": 6}, "structure": {"method": "A learned potential's quench, relaxed in r²SCAN by VASP.", "cubic_cell_side_angstrom": 9.905, "positions_angstrom": {"B": [[7.94, 1.7, 0.73], [5.49, 3.61, 9.76], [2.28, 1.53, 6.01], [4.3, 6.13, 1.22], [8.38, 4.65, 0.12], [9.78, 5.56, 9.34], [7.64, 5.95, 6.13], [3.82, 1.24, 8.75], [0.02, 4.07, 6.8], [0.86, 1.68, 2.29], [8.01, 1.52, 2.54], [7.03, 7.66, 5.86], [3.78, 4.16, 4.78], [2.61, 3.11, 0.34], [2.51, 0.3, 4.73], [0.4, 3.73, 5.06], [6.94, 8.39, 9.14], [7.5, 4.45, 5.18], [2.21, 8.84, 3.37], [6.8, 5.1, 9.13], [4.47, 7.24, 4.25], [0.09, 4.11, 3.25], [9.76, 5.95, 3.38], [7.08, 2.77, 5.11], [4.52, 6.56, 7.46], [3.85, 2.12, 7.06], [3.18, 3.69, 3.2], [5.16, 7.9, 8.4], [6.39, 9.52, 5.24], [7.31, 1.14, 7.48]], "Co": [[2.89, 0.82, 2.72], [0.43, 2.24, 6.28], [2.06, 1.48, 7.99], [8.15, 9.5, 3.47], [4.76, 5.54, 9.21], [0.6, 9.72, 9.02], [5.71, 3.69, 3.87], [8.47, 5.0, 7.89], [8.04, 6.69, 0.1], [0.66, 0.15, 3.68], [5.14, 7.74, 6.05], [5.16, 9.63, 9.28], [6.59, 1.32, 3.87], [3.74, 3.34, 8.72], [1.55, 2.44, 4.09], [9.34, 0.5, 1.45], [6.47, 2.72, 1.71], [8.86, 2.5, 4.16], [2.52, 3.62, 6.4], [4.59, 9.73, 4.3], [4.35, 1.77, 0.68], [0.99, 5.72, 7.66], [0.71, 7.25, 9.78], [3.83, 2.1, 4.87], [5.81, 1.47, 6.1], [8.03, 4.82, 3.25], [8.01, 2.87, 6.82], [4.24, 5.54, 3.23], [7.88, 0.38, 9.18], [5.68, 1.85, 8.39], [0.79, 7.5, 4.14], [7.41, 3.1, 9.36], [5.74, 7.39, 0.56], [2.17, 5.1, 9.83], [1.53, 9.0, 1.49], [6.63, 9.18, 7.28], [3.92, 8.08, 2.41], [1.88, 1.29, 0.53], [3.72, 5.87, 5.69], [9.3, 7.73, 2.14], [3.38, 7.68, 9.63], [9.57, 5.51, 5.47], [1.62, 3.53, 1.93], [6.18, 8.14, 3.74], [6.15, 5.9, 4.65], [9.79, 5.29, 1.4], [1.8, 4.95, 4.21], [2.91, 8.15, 4.99], [8.98, 3.07, 1.69], [6.6, 6.67, 7.81], [4.05, 4.1, 1.35], [8.27, 7.14, 4.36], [8.18, 0.68, 5.72], [1.11, 9.65, 6.39], [6.42, 5.06, 1.23]], "P": [[1.74, 8.07, 8.04], [4.8, 1.87, 2.84], [3.09, 5.2, 7.81], [8.95, 8.65, 0.22], [3.54, 9.61, 0.8], [1.69, 6.53, 5.8], [9.37, 8.86, 5.13], [7.22, 6.84, 2.32], [9.38, 0.94, 7.6]], "Sc": [[3.76, 9.52, 6.99], [5.62, 4.2, 6.82], [0.3, 3.12, 9.14], [2.03, 6.44, 2.12], [9.0, 7.71, 7.47], [6.33, 9.75, 1.58]]}}, "density": {"method": "The volume that VASP's r²SCAN gave after the learned potential's quench.", "known_error": "Against 31 measured amorphous metals it was 3% high on average, and its root-mean-square error in a change was 9%.", "g_per_cm3": 7.03}}